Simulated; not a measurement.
{"formula": "Sr5VN5", "space_group": "Pbcm", "property": "spin–orbit splittings at the band edges", "method": {"name": "r²SCAN with spin–orbit coupling", "program": "dft", "known_error": "In our tests on 11 semiconductors with no atom heavier than tellurium, r²SCAN's split-off energies were typically 5% under the measured ones (in Carrier and Wei, arXiv:cond-mat/0403409), while its gaps are usually too narrow, and its spin splittings have had only one test against measurement (Sakano et al., arXiv:1205.3005)."}, "notes": ["The bands, and so the gap, were made self-consistent with spin–orbit coupling, with no atom moved.", "The crystal has an inversion, which with time reversal keeps every level twofold, so no band's spins are split.", "Coordinates of k are in the reciprocal axes of the conventional cell.", "The remaining notes are on the crystal's structure and ground state.", "The gap in r²SCAN is typically 20 to 30% too narrow, by our tests."], "values": {"r²SCAN_gap_without_the_coupling_eV": 1.78, "r²SCAN_gap_with_the_coupling_eV": 1.78, "valence_top_at": "zone-boundary point k = (0.5, 0, 0)", "conduction_bottom_at": "Γ", "valence_spin_splitting_meV": 0, "valence_spin_splitting_coefficient_α_eV_Å": 0, "conduction_spin_splitting_meV": 0, "conduction_spin_splitting_coefficient_α_eV_Å": 0}, "structure": {"cell": {"a": 6.363, "b": 17.513, "c": 7.157}, "sites": [["Sr", "4c", 0.0497, 0.25, 0], ["Sr", "4d", 0.1906, 0.0805, 0.25], ["Sr", "4d", 0.4897, 0.7365, 0.25], ["Sr", "8e", 0.2812, 0.5716, 0.009], ["V", "4d", 0.2965, 0.4076, 0.25], ["N", "4d", 0.0342, 0.451, 0.25], ["N", "4d", 0.1362, 0.6759, 0.25], ["N", "4d", 0.4841, 0.4852, 0.25], ["N", "8e", 0.3598, 0.1511, 0.5408]], "relaxed_in": "r²SCAN", "starting_structure": "a guess, made by putting other elements into another crystal's structure, and relaxing or resizing it with learned potentials"}, "ground_state": {"method": "r²SCAN", "program": "dft", "energy_above_hull_meV_per_atom": 0, "magnetic_order": "none"}, "notes_on_the_results": {"notes": ["Without the coupling, neither edge is a threefold level that lies clear of the other bands, so no split-off energy is given."]}, "run_times": {"this_property": ["r²SCAN+SOC single point with band energies (44 atoms, 12 k-points, with a search for the band edges over many further k-points): 56 s on 16 vCPUs (AMD EPYC)."]}}